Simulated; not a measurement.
{"formula": "VCrRhPt", "space_group": "I-4m2", "property": "optical response and colour of a metal", "method": {"name": "r²SCAN", "program": "dft", "known_error": "In our tests on 21 metals, its reflectance near 633 nm missed the measured one by 4 percentage points in the median, but by 19 to 28 in copper, TiN and AuAl₂, and in an earlier test by 38 in VN."}, "notes": ["The spectrum is that of independent particles, without local fields or spin–orbit coupling. The free electrons' damping isn't calculated, but taken as 0.1 eV. The transitions between bands are smeared by 0.1 eV, and their lifetimes, which would smooth peaks and dips, are left out.", "A reflectance is a flat surface's at normal incidence, and the colour is that of its mirror reflection in daylight. They and ε are means over polarisations. The film is free-standing and has that mean ε, and the sunlight is AM1.5G. The sphere is far smaller than the wavelength, and a value for a range is a mean over photon energy. The dip is the lowest clear local minimum from 390 to 750 nm, and its place is only rough.", "These are the figures of the magnetic order that is given, and can change much with that order. The plasma energy and colour can be far off if the moments are false.", "The lowest plasmon is taken as the first energy at which ε₁ rises through zero with an ε₂ under 2, or under 5 if that zero is sharp. The strongest peak of energy loss can lie far higher. Over 8 eV ε₁ often grazes zero, so the plasmon can be many eV wide, and another zero could have counted. Its energy hasn't been tested against measurement.", "The remaining notes are on the crystal's structure and ground state.", "r²SCAN puts the magnetic metals Cr, Fe and Co too low in energy beside many of their compounds, so one that has been made can seem unstable, most of all where that element is among its competing phases.", "r²SCAN can give a metal moments that are too large, or that the real one lacks, and can choose the wrong order."], "values": {"unscreened_plasma_energy_of_free_electrons_eV": 4.42, "least_unscreened_plasma_energy_over_polarisations_eV": 4.02, "polarisation_of_plasmon_and_onset": "across c", "lowest_plasmon_eV": 11.7, "interband_onset_eV": null, "reflectance_percent": {"450 nm": 65, "550 nm": 60, "633 nm": 59, "650 nm": 59}, "permittivity_at_633_nm": {"ε1": 6.3, "ε2": 33}, "dip_in_reflectance": {"wavelength_nm": 720, "reflectance_percent": 58}, "interband_ε2": {"0.5 eV": 71, "0.75 eV": 56, "1 eV": 42, "1.25 eV": 38, "1.5 eV": 35, "2 eV": 33, "3 eV": 27, "5 eV": 7.6}, "colour_CIELAB": {"L*": 82, "a*": 2, "b*": -4, "C*": 4}, "sunlight_absorbed_by_an_opaque_piece_percent": 37, "daylight_through_a_10_nm_film_percent": 12, "width_of_hyperbolic_range_eV": 0.0, "absorption_of_a_small_sphere_in_water_um2_per_um3": {"400 to 700 nm": 7.9, "700 to 1350 nm": 3.8}, "mean_interband_ε2_from_800_to_2500_nm": 47}, "structure": {"cell": {"a": 3.856, "c": 7.487}, "sites": [["V", "2a", 0, 0, 0], ["Cr", "2b", 0, 0, 0.5], ["Rh", "2c", 0, 0.5, 0.25], ["Pt", "2d", 0, 0.5, 0.75]], "relaxed_in": "r²SCAN", "starting_structure": "a calculated one from the Alexandria database"}, "ground_state": {"method": "r²SCAN", "program": "dft", "energy_above_hull_meV_per_atom": 37, "magnetic_order": "antiferromagnetic"}, "notes_on_the_results": {"notes": ["The free electrons' plasma energy is 4.42 eV (4.6 across c and 4.0 along c). The plasmon is given for light polarised across c, where the crystal conducts best. That polarisation's ε₁ first rises through zero at 0.74 eV, but with an ε₂ of 44 that is too damped to count as a plasmon. The lowest zero that is sharp, or has little loss, is the plasmon at 11.70 eV.", "For light polarised across c, the ε₂ of the transitions between bands is already over 1 at 0.3 eV, the lowest energy that is looked at, so no onset is given. A clear window, in which it stays under 1 just above the plasmon, is looked for only where the plasmon lies under 5 eV.", "At 633 nm, depending on the polarisation, it reflects 60% across c and 56% along c, a contrast of 4 points.", "The absorption of a small sphere of it in water has no strong, clear peak between 0.5 and 5 eV, but rises to 63 μm² per μm³ by 5 eV. The sphere's plasmon needs ε₁ near −3.5 and a small ε₂.", "From 0.74 eV to 1.43 eV, ε₁ is negative for one polarisation and positive for another, and that is the widest of several such stretches. But to count as hyperbolic it has to be larger in size than ε₂ in both, and no such range is 0.05 eV wide. Within that stretch it comes nearest at 1.04 eV, where ε is 14 + 45i across c and −26 + 38i along c."]}, "run_times": {"this_property": ["r²SCAN single point with independent-particle optics (8 atoms, 810 k-points, 405-point k-mesh for the optics, 139 bands, k·p interpolation between the k-points, spin-polarised): 3.0 min on 4 vCPUs (AMD EPYC)."]}}